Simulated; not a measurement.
{"formula": "TaNb2Mo", "space_group": "I4/mmm", "property": "electric field gradients and quadrupole couplings", "method": {"name": "r²SCAN", "program": "dft", "known_error": "In our tests on 74 crystals, 83 quadrupole couplings of various elements lay typically 10% from the measured ones, and within 25% four times in five, though small ones can be far off."}, "notes": ["The gradients are for atoms at rest. Vzz is the tensor's principal value of largest size. A coupling is the size of eQVzz/h, for the isotope's tabulated quadrupole moment Q (Stone, IAEA, INDC(NDS)-0833, 2021). A site's number counts its element's sites in the structure's order.", "Spin–orbit coupling is left out, which can move the gradients at and beside Ta. In our tests it moved some heavy elements' by next to nothing, and Bi's in Bi₂Se₃ by over half."], "caution": "Some of these results are doubtful; see the notes after them.", "values": {"sites": {"Ta": {"Vzz_1e21_V_per_m2": null}, "Nb1": {"Vzz_1e21_V_per_m2": -1.31, "asymmetry": 0.65, "Vzz_axis": "at right angles to c", "isotope": "93Nb", "quadrupole_coupling_size_MHz": 10.2, "highest_NQR_line_MHz": 1.63}, "Nb2": {"Vzz_1e21_V_per_m2": 0.72, "asymmetry": 0.0, "Vzz_axis": "along c", "isotope": "93Nb", "quadrupole_coupling_size_MHz": 5.54, "highest_NQR_line_MHz": 0.923}, "Mo": {"Vzz_1e21_V_per_m2": -0.88, "asymmetry": 0.0, "isotope": "95Mo", "quadrupole_coupling_size_MHz": 0.466, "highest_NQR_line_MHz": 0.14}}}, "structure": {"cell": {"a": 4.588, "c": 13.17}, "sites": [["Ta", "4e", 0, 0, 0.1293], ["Nb", "4c", 0, 0.5, 0], ["Nb", "4e", 0, 0, 0.3698], ["Mo", "4d", 0, 0.5, 0.25]], "relaxed_in": "r²SCAN", "starting_structure": "a calculated one from the Alexandria database"}, "ground_state": {"method": "r²SCAN", "program": "dft", "energy_above_hull_meV_per_atom": 21, "magnetic_order": "none"}, "notes_on_the_results": {"notes": ["In 10²¹ V/m², Vzz comes out as +0.74 (asymmetry 0.00) at Ta. That isn't given as a value, since it changes much with the k-points.", "At Nb2, a coarser mesh of k-points changes the gradient by 22%.", "By Löwdin's projections, Nb1's d orbitals hold 4.38 electrons, and dxy + dx²−y² − (dxz + dyz)/2 − dz² is −0.03, with z along the axis of Vzz; Nb2's d orbitals hold 4.32 electrons, and dxy + dx²−y² − (dxz + dyz)/2 − dz² is −0.01, with z along the axis of Vzz. These counts move charge from anions to cations, so they compare only between sites with like neighbours, and to about 0.03 electron. A positive imbalance makes Vzz more positive, but uneven p orbitals, which aren't counted, often outweigh it.", "At Mo, a coarser mesh of k-points may change the gradient by up to a quarter, or by 0.04 × 10²¹ V/m² where it is small."]}, "run_times": {"this_property": ["r²SCAN single point with electric field gradients (8 atoms, 3,087 k-points): 18 s on 16 vCPUs (Intel Xeon).", "r²SCAN single point with electric field gradients (8 atoms, 1,600 k-points): 35 s on 4 vCPUs (Intel Xeon).", "r²SCAN single point (8 atoms, 800 k-points): 23 s on 4 vCPUs (Intel Xeon).", "Together these used 8.7 vCPU-minutes."]}}